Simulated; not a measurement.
{"formula": "FeScF6", "space_group": "R-3", "property": "infrared spectrum", "method": {"name": "r²SCAN+U (U = 2.5 eV on Fe), from the harmonic vibrations at Γ and the Born charges, with those charges from Berry phases, and with the electronic permittivity in HSE06", "program": "dft", "known_error": "In our tests of r²SCAN on 200 measured infrared and Raman lines of 41 crystals, half of the frequencies were within 1.6% and nine in ten within 7%, soft ones worst, but no intensity was compared with a measurement; none of those tests was on a magnet."}, "notes": ["In our tests HSE06's electronic permittivity was 5% below the measured one in MnO, and 7 to 25% below PBEsol+U's in four oxides.", "By symmetry, the optical modes are 3Ag + 3Eg, seen in Raman spectra alone; and 4Au + 4Eu, seen in infrared spectra alone.", "Only a few kinds of bond are examined in naming a mode's motion, so it may also stretch others.", "The lines are at their harmonic, transverse frequencies. Stability away from Γ wasn't calculated. Intensities are areas, averaged over directions and for a mole of the formula as it's written. A relative one has the largest as 100, and is null where symmetry forbids the line. Brackets give the direction of the field that is absorbed. Only the main shares of the kinetic energy are given.", "The remaining notes are on the crystal's structure and ground state.", "In our tests on five chlorides and bromides, the gap in r²SCAN with a U was up to 1.5 eV too narrow. We have tested no fluoride, whose gap may be several eV too narrow.", "r²SCAN+U can choose the wrong magnetic order, or give one to a crystal that really has none."], "structure": {"cell": {"a": 5.321, "c": 13.724}, "sites": [["Fe", "3a", 0, 0, 0], ["Sc", "3b", 0, 0, 0.5], ["F", "18f", 0.0076, 0.4121, 0.7483]], "relaxed_in": "r²SCAN+U (U = 2.5 eV on Fe)", "starting_structure": "a calculated one, made by putting other elements into a structure from the Materials Project or the Crystallography Open Database and relaxing it with the learned potential PET-OMat"}, "values": {"infrared_active_lines": 8, "strongest_line_cm-1": 478, "its_intensity_km_per_mol": 1687, "total_intensity_km_per_mol": 3920, "highest_polar_longitudinal_frequency_cm-1": 678, "lines": [{"frequency_cm-1": 92, "symmetry": "Eg", "relative_intensity": null, "raman_active": true, "kinetic_energy": "F 100%"}, {"frequency_cm-1": 153, "symmetry": "Eu (⊥ c)", "relative_intensity": 1, "raman_active": false, "kinetic_energy": "F 98%"}, {"frequency_cm-1": 170, "symmetry": "Ag", "relative_intensity": null, "raman_active": true, "kinetic_energy": "F 100%"}, {"frequency_cm-1": 173, "symmetry": "Au (∥ c)", "relative_intensity": 0, "raman_active": false, "kinetic_energy": "F 90%"}, {"frequency_cm-1": 202, "symmetry": "Au (∥ c)", "relative_intensity": 22, "raman_active": false, "kinetic_energy": "F 64%, Fe 22%"}, {"frequency_cm-1": 205, "symmetry": "Eu (⊥ c)", "relative_intensity": 36, "raman_active": false, "kinetic_energy": "F 53%, Fe 24%, Sc 23%"}, {"frequency_cm-1": 259, "symmetry": "Ag", "relative_intensity": null, "raman_active": true, "kinetic_energy": "F 100%"}, {"frequency_cm-1": 279, "symmetry": "Eg", "relative_intensity": null, "raman_active": true, "kinetic_energy": "F 100%"}, {"frequency_cm-1": 384, "symmetry": "Eu (⊥ c)", "relative_intensity": 13, "raman_active": false, "kinetic_energy": "Sc 46%, Fe 42%"}, {"frequency_cm-1": 391, "symmetry": "Au (∥ c)", "relative_intensity": 0, "raman_active": false, "kinetic_energy": "Sc 49%, Fe 42%"}, {"frequency_cm-1": 441, "symmetry": "Eg", "relative_intensity": null, "raman_active": true, "kinetic_energy": "F 100%", "motion": "stretches Fe–F and Sc–F"}, {"frequency_cm-1": 473, "symmetry": "Au (∥ c)", "relative_intensity": 58, "raman_active": false, "kinetic_energy": "F 84%", "motion": "stretches Fe–F and Sc–F"}, {"frequency_cm-1": 478, "symmetry": "Eu (⊥ c)", "relative_intensity": 100, "raman_active": false, "kinetic_energy": "F 84%", "motion": "stretches Fe–F and Sc–F"}, {"frequency_cm-1": 637, "symmetry": "Ag", "relative_intensity": null, "raman_active": true, "kinetic_energy": "F 100%", "motion": "stretches Fe–F and Sc–F"}]}, "ground_state": {"method": "r²SCAN+U", "program": "dft", "energy_above_hull_meV_per_atom": 8, "magnetic_order": "antiferromagnetic"}, "notes_on_the_results": {"notes": ["The Born charges, as means over directions and each element's atoms, are 3.67 for Fe, 4.00 for Sc and −1.28 for F. A line's dipole needn't follow from the mean Born charges, since their principal values run from −2.47 to −0.66 for F."]}, "run_times": {"this_property": ["r²SCAN+U finite-difference Γ-point phonons with their ground state (16 atoms, 49 k-points, spin-polarised): 1.9 min on 16 vCPUs (Intel Xeon).", "r²SCAN+U single point with Berry-phase polarisation, 9 runs (16 atoms, 5×5×5 k-mesh, spin-polarised): 9 to 47 s each on 16 vCPUs, summing to 4.0 min.", "HSE06 single point (16 atoms, 16 k-points, spin-polarised): 11 s on 16 vCPUs (AMD EPYC).", "HSE06 DFPT permittivity and Born charges with their ground state (16 atoms, 16 k-points, further k-points of its own for the field's response, spin-polarised): 98 s on 16 vCPUs (AMD EPYC).", "Together these used 2.1 vCPU-hours."]}}